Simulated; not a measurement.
{"formula": "SmIrIn", "space_group": "P-62m", "property": "plasma frequency and Fermi velocity", "method": {"name": "r²SCAN", "program": "Our DFT code and BoltzTraP2 26.3.1", "known_error": "In our tests on 28 metals, its plasma frequencies missed the measured ones by 13% in the median and were mostly too high, most of all in the magnets Fe and FeSn, at 1.7 and 2.6 times the measured."}, "notes": ["BoltzTraP2 interpolated the bands from 612 irreducible k-points. The sums over the Fermi surface are at 300 K, without spin–orbit coupling. The plasma frequency is Drude's, unscreened. All electrons are taken to have one mean free path λ, which isn't calculated. Correlations that make electrons heavier are left out.", "The remaining notes are on the crystal's structure and ground state.", "Sm is calculated as trivalent, with its 4f electrons held in the core, so their moment and levels are left out. Its PAW file is pslibrary's, regenerated with an added f projector that was set by agreement with VASP.", "The ground state's values with spin–orbit coupling are our DFT code's without it, plus the changes that VASP finds in r²SCAN, since our DFT code can't add it with our PAW files that hold 4f electrons in the core."], "values": {"plasma_frequency_eV": 3.21, "rms_fermi_velocity_1e5_m_per_s": 3.53, "resistivity_times_mean_free_path_1e-16_ohm_m2": 18.5, "lowest_plasma_frequency_eV": 2.62, "highest_plasma_frequency_eV": 4.14, "resistivity_times_mean_free_path_along_best_axis_1e-16_ohm_m2": 11.2, "resistivity_times_mean_free_path_along_worst_axis_1e-16_ohm_m2": 27.3}, "structure": {"cell": {"a": 7.523, "c": 4.022}, "sites": [["Sm", "3f", 0.4089, 0, 0], ["Ir", "1a", 0, 0, 0], ["Ir", "2d", "1/3", "2/3", 0.5], ["In", "3g", 0.7474, 0, 0.5]], "relaxed_in": "r²SCAN", "starting_structure": "a calculated one from the Materials Project"}, "ground_state": {"method": "r²SCAN", "program": "our DFT code", "energy_above_hull_meV_per_atom": 0, "magnetic_order_without_4f_moments": "none"}, "notes_on_the_results": {"notes": ["The plasma frequency is 2.62 eV in the ab plane and 4.14 along c, with a root mean square of 3.21. On their own k-mesh, these sums have 0.69 states per eV and atom at the Fermi level.", "The resistivity times λ is 27.3 × 10⁻¹⁶ Ω m² in the ab plane and 11.2 along c, with a harmonic mean of 18.5."]}, "run_times": {"this_property": ["Our DFT code, r²SCAN single point with band energies, 2 runs (9 atoms, 270 k-points): 31 s (bands at 49 k-points) and 37 s (bands at 108 k-points) on 4 vCPUs (AMD EPYC).", "Our DFT code, r²SCAN single point with band energies, 5 runs (9 atoms, 270 k-points): from 16 s (bands at 228 k-points) to 29 s (bands at 612 k-points) on 16 vCPUs (AMD EPYC), summing to 2.0 min.", "BoltzTraP2, band interpolation and Boltzmann transport, 4 runs (9 atoms, 7 bands): from 4 s (49 irreducible k-points) to 7 s (612 irreducible k-points) on 4 vCPUs (AMD EPYC), summing to 22 s.", "Together these used 39 vCPU-minutes."]}}